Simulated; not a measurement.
{"formula": "ZnIBr", "space_group": "Ima2", "property": "Bader charges", "method": {"name": "r²SCAN+rVV10, with Bader's analysis of the density", "program": "our DFT code", "known_error": "In our tests on over 100 crystals, our DFT code's and VASP's mean charges of an element differed by 0.01 e in the median, and by about 0.3 e at most, in perchlorates, where our DFT code's match a calculation with all the electrons."}, "notes": ["A Bader charge is not an oxidation state: in a salt it's usually smaller, and in an alloy it also counts how the atoms share the space.", "Our own script averages the atoms' charges, and gives any maximum of the density on a bond between two like atoms of a non-metal or metalloid to those atoms.", "The values leave out spin–orbit coupling.", "The remaining notes are on the crystal's structure and ground state.", "The gap of a halide in r²SCAN+rVV10 is typically 25 to 35% too narrow, by our tests.", "With spin–orbit coupling a gap in r²SCAN+rVV10 is usually too narrow, so it needn't be nearer the real one than the gap without."], "structure": {"cell": {"a": 6.373, "b": 5.994, "c": 10.757}, "sites": [["Zn", "4a", 0, 0, 0], ["I", "4b", 0.25, 0.2476, 0.3695], ["Br", "4b", 0.25, 0.7175, 0.6219]], "relaxed_in": "r²SCAN+rVV10", "starting_structure": "a calculated one from the Alexandria database"}, "values": {"mean_charges_e": {"Zn": 0.92, "I": -0.39, "Br": -0.53}, "mean_basin_volumes_Å3": {"Zn": 14.5, "I": 48.8, "Br": 39.4}}, "ground_state": {"method": "r²SCAN+rVV10", "program": "our DFT code", "energy_above_hull_meV_per_atom": 31, "magnetic_order": "none"}, "notes_on_the_results": {"notes": ["The remaining notes are on the crystal's structure and ground state.", "The crystal's relaxation began in space group C2 with 6 atoms in the primitive cell, and ended within 0.03 Å of the higher symmetry of space group Ima2."]}, "run_times": {"this_property": ["Our DFT code, r²SCAN+rVV10 single point with Bader charges (6 atoms, 200 k-points): 56 s on 4 vCPUs (Intel Xeon)."]}}